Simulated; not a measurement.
{"formula": "B2O3", "space_group": "R-3c", "property": "relaxed structure and formation energy", "method": {"name": "r²SCAN+rVV10", "program": "dft", "known_error": "On layered crystals in our tests, it missed measured formation enthalpies by 0.08 eV per atom and volumes by 1.9% on average. Its competing phases and elements may have used any of our builds. Put on one zero, their energies agreed within 0.13 meV per atom in nine of ten, but about one magnetic run in fifty ended in another state."}, "notes": ["The hull is built from a list of measured and predicted phases of these elements, in the same method. Most of those were relaxed by a learned potential and then loosely by DFT, which in a few left the potential's cell as it was.", "The formation energy is relative to α-rhombohedral B and O₂ molecules.", "The gap in r²SCAN+rVV10 is typically 20 to 30% too narrow, by our tests."], "values": {"formation_energy_eV_per_atom": -2.533, "energy_above_hull_meV_per_atom": 49, "cohesive_energy_eV_per_atom": 6.76, "band_gap_eV": 5.43, "gap_is_direct": false, "least_direct_gap_eV": 5.8, "density_g_per_cm3": 2.4, "volume_Å3_per_atom": 9.65, "magnetic_order": "none", "dimensions_of_bonding": 2, "is_polar": false, "nearest_neighbours_Å": {"B–O": 1.37}, "neighbours": {"B": "3 O at 1.37 Å", "O": "2 B at 1.37 Å (134° apart)"}, "lowest_mixture_of_other_formulas": [{"formula": "BO3", "space_group": "P3_2", "share_of_atoms": 0.753, "formation_energy_eV_per_atom": -0.704, "structure_is_from": "the Materials Project"}, {"formula": "B6O", "space_group": "R-3m", "share_of_atoms": 0.247, "formation_energy_eV_per_atom": -0.763, "structure_is_from": "the Materials Project"}], "energy_above_that_mixture_meV_per_atom": -1814}, "measured": ["Measured on B2O3 (phase not stated): cohesive energy 3145.7 kJ/mol (298 K, enthalpy of atomisation at 298.15 K).", "Measured on B2O3 (phase not stated): cohesive energy 748.81 kcal/mol (single crystal, 0 K).", "Measured on B2O3 (amorphous): density 1812 kg/m³, or 1.812 g/cm³ (298 K).", "Measured on B2O3 (amorphous): density 1.844 g/cm³ (298 K, glass, 18-25 C).", "Measured on B2O3 (amorphous): density 1.8 g/cm³ (ambient conditions).", "Measured on B2O3 (hexagonal, P3121): formation enthalpy -2.637 eV/atom.", "Measured on B2O3 (amorphous): formation enthalpy -299.84 kcal/mol (298 K, glass).", "Measured on B2O3 (α (hexagonal), P3121): formation enthalpy -1272.8 kJ/mol (single crystal).", "Measured on B2O3 (amorphous): optical gap 7.2 eV.", "Measured on B2O3 (amorphous): optical gap 7.2 eV (UV absorption edge).", "Measured on B2O3 (P3121): volume 9.05 Å³/atom (diffraction)."], "structure": {"cell": {"a": 4.35, "c": 17.667}, "sites": [["B", "12c", 0, 0, 0.0848], ["O", "18e", 0.3762, 0, 0.25]], "relaxed_in": "r²SCAN+rVV10", "before_relaxation": {"source": "a calculated one from the Open Quantum Materials Database", "space_group": "R-3c", "cell": {"a": 4.342, "c": 15.47}, "sites": [["B", "12c", 0, 0, 0.0862], ["O", "18e", 0.3741, 0, 0.25]]}}, "notes_on_the_results": {"notes": ["DFT reaches this structure both by itself and after a learned potential has taken the relaxation's first steps. No distortion of lower symmetry was looked for, except any that an order of spins or orbitals brings, so the crystal may be unstable against one.", "Through its 3 O, B shares corners with 3 B (B–O–B 134°).", "The strongest bonds, judged by their lengths, form layers, and the shortest contact between those is B–B at 2.99 Å.", "The crystal lies 49 meV per atom above another structure of this formula, a measured one (COD 2105403) in space group Cmc2_1, whose strongest bonds, judged by their lengths, form a three-dimensional network. That structure has a formation energy of −2.582 eV per atom and 7.4 Å³ per atom, and is listed with 10 atoms in its primitive cell. On its own mesh of k-points, that structure's gap is 9.4 eV in r²SCAN+rVV10.", "No moments survive from a start with parallel spins.", "The band gap is indirect, from the zone-boundary point k = (0, 0.5, 1) to Γ. The least direct gap lies at Γ. Here k is in the reciprocal axes of the conventional cell."]}, "run_times": {"relaxation_and_ground_state": ["The learned potential PET-MAD, first guess at the structure, which DFT may not use (10 atoms): 12 s on 4 vCPUs (AMD EPYC).", "r²SCAN+rVV10 single point, 2 runs (10 atoms, spin-polarised): 6 s (128 k-points) and 7 s (108 k-points) on 4 vCPUs (Intel Xeon).", "r²SCAN+rVV10 relaxation, 3 runs (10 atoms, 108 k-points): from 5 s (2 steps) to 9 s (9 steps) on 4 vCPUs (Intel Xeon), summing to 22 s.", "r²SCAN+rVV10 relaxation (10 atoms, 500 k-points, 2 steps): 4 s on 16 vCPUs (Intel Xeon).", "r²SCAN+rVV10 single point with band energies, 3 runs (10 atoms, 108 k-points): from 7 s (bands at 24 k-points) to 8 s (bands at 40 k-points) on 4 vCPUs (Intel Xeon), summing to 23 s.", "Together these used 5.7 vCPU-minutes."]}}